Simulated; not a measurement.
{"formula": "Sc3Rh2Sn", "space_group": "P4/mmm", "property": "relaxed structure and formation energy", "method": {"name": "r²SCAN", "program": "dft", "known_error": "On alloys and other crystals with few anions or none in our tests, it missed measured formation enthalpies by 0.05 eV per atom and volumes by 1.5% on average. Its competing phases and elements may have used any of our builds. Put on one zero, their energies agreed within 0.13 meV per atom in nine of ten, but about one magnetic run in fifty ended in another state."}, "notes": ["A learned potential took the relaxation's first steps, and DFT finished it. No distortion of lower symmetry was looked for, except any that an order of spins or orbitals brings, so the crystal may be unstable against one.", "The values with spin–orbit coupling rest on a further run, with no atom moved. All the others leave it out.", "The hull is built from a list of measured and predicted phases of these elements, in the same method. Most of those were relaxed by a learned potential and then loosely by DFT, which in a few left the potential's cell as it was.", "In our tests the cohesive energies of 22 transition metals missed by 0.4 eV per atom on average, and a compound carries its elements' errors in proportion.", "The states at the Fermi level are averaged over about 0.1 eV.", "A label such as Sc1 counts that element's sites, in the structure's order.", "The formation energy is relative to hcp Sc (ferromagnetic in r²SCAN, unlike the real metal; the moments lower that metal by about 40 meV per Sc atom), fcc Rh and grey Sn.", "Our list of phases has no other structure of this formula, so none was compared.", "r²SCAN puts grey tin, the reference for Sn, about 0.1 eV per atom too far below white tin, the metal (against the real difference in Mehl et al., arXiv:2010.07168). So a metal's formation energy can be about 0.1 eV too high for each Sn atom, as our fit to measured intermetallics also finds, with a wide scatter. That changes its energy above the hull only where elemental Sn is a competing phase."], "structure": {"cell": {"a": 3.167, "c": 11.172}, "sites": [["Sc", "1a", 0, 0, 0], ["Sc", "2g", 0, 0, 0.2955], ["Rh", "2h", 0.5, 0.5, 0.1503], ["Sn", "1d", 0.5, 0.5, 0.5]], "relaxed_in": "r²SCAN", "before_relaxation": {"source": "a calculated one from the Alexandria database", "space_group": "P4/mmm", "cell": {"a": 3.18, "c": 11.248}, "sites": [["Sc", "1a", 0, 0, 0], ["Sc", "2g", 0, 0, 0.2951], ["Rh", "2h", 0.5, 0.5, 0.1506], ["Sn", "1d", 0.5, 0.5, 0.5]]}}, "values": {"formation_energy_eV_per_atom": -0.892, "energy_above_hull_meV_per_atom": 63, "cohesive_energy_eV_per_atom": 5.26, "band_gap_eV": 0.0, "states_at_fermi_level_per_eV_per_atom": 0.38, "unenhanced_sommerfeld_coefficient_mJ_per_K2_per_mol_of_atoms": 0.9, "density_g_per_cm3": 6.81, "volume_Å3_per_atom": 18.67, "magnetic_order": "none", "formation_energy_with_spin_orbit_eV_per_atom": -0.89, "band_gap_with_spin_orbit_eV": 0.0, "states_at_fermi_level_with_spin_orbit_per_eV_per_atom": 0.38, "dimensions_of_bonding": 3, "is_polar": false, "nearest_neighbours_Å": {"Sc–Rh": 2.76, "Sn–Sn": 3.17}, "neighbours": {"Sc1": "8 Rh at 2.80 Å and 6 Sc (4 at 3.17 and 2 at 3.30 Å)", "Sc2": "4 Rh at 2.76 Å, 5 Sc (4 at 3.17 and 1 at 3.30 Å) and 4 Sn at 3.20 Å", "Rh": "8 Sc (4 at 2.76 and 4 at 2.80 Å) and 4 Rh at 3.17 Å", "Sn": "4 Sn at 3.17 Å and 8 Sc at 3.20 Å [cuboctahedron]"}, "shortest_distances_of_other_pairs_Å": {"Rh–Sn": 3.91}, "lowest_mixture_of_other_formulas": [{"formula": "ScRh", "space_group": "Pm-3m", "share_of_atoms": 0.513, "formation_energy_eV_per_atom": -1.075, "structure_is_from": "the Materials Project"}, {"formula": "Sc5Sn3", "space_group": "P6_3/mcm", "share_of_atoms": 0.308, "formation_energy_eV_per_atom": -0.753, "structure_is_from": "the Materials Project"}, {"formula": "Sc2Rh3Sn2", "space_group": "R3m", "share_of_atoms": 0.179, "formation_energy_eV_per_atom": -0.962, "structure_is_by_analogy": true}], "energy_above_that_mixture_meV_per_atom": 63}, "notes_on_the_results": {"notes": ["No lower state came from starting with parallel or opposed spins."]}, "run_times": {"relaxation_and_ground_state": ["The learned potential PET-MAD, first guess at the structure, which DFT may not use (6 atoms): 12 s on 4 vCPUs (AMD EPYC).", "r²SCAN single point, 11 runs: from 6 s (6 atoms, 288 k-points, light settings) to 41 s (12 atoms, 144 k-points, spin-polarised, light settings) on 4 vCPUs, summing to 3.1 min.", "r²SCAN relaxation (6 atoms, 324 k-points, 5 steps): 13 s on 4 vCPUs (AMD EPYC).", "r²SCAN relaxation (6 atoms, 726 k-points, 4 steps): 8 s on 16 vCPUs (AMD EPYC).", "r²SCAN single point with band energies (6 atoms, 392 k-points, bands at 196 k-points): 17 s on 4 vCPUs (AMD EPYC).", "r²SCAN single point with density of states (6 atoms, 243 k-points, 1,944-point k-mesh for the density of states): 11 s on 4 vCPUs (Intel Xeon).", "r²SCAN+SOC single point with density of states (6 atoms, 243 k-points, 1,944-point k-mesh for the density of states): 14 s on 16 vCPUs (AMD EPYC).", "Together these used 22 vCPU-minutes."]}}